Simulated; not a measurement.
{"formula": "W", "space_group": "Im-3m", "property": "a first look at the mean thermal expansion and, from orthorhombic up, each axis's", "method": {"name": "quasi-harmonic phonons in a learned potential, starting from the crystal as relaxed in r²SCAN", "program": "the learned potential PET-OMat", "settings": {"potential": "PET-OMat"}, "run_in": "PET-OMat", "by_quantity": ["bulk modulus: PET-OMat, Reuss's bound at 300 K, on a structure that the potential relaxed and DFT didn't", "Grüneisen parameter, linear thermal expansion: PET-OMat, quasi-harmonic to first order, on a structure that the potential relaxed and DFT didn't, at 300 K", "heat capacity: PET-OMat, quasi-harmonic to first order, at constant pressure, on a structure that the potential relaxed and DFT didn't, at 300 K", "mean linear thermal expansion: PET-OMat, quasi-harmonic to first order, on a structure that the potential relaxed and DFT didn't"], "in_general": "The potential, not DFT, relaxes the crystal, whose phonons are calculated with it pulled and pushed. Grüneisen's relation gives the expansion, at the volume of 0 K. A potential's phonons can change erratically with strain. Which axis expands most is often wrong. The potential gives the forces and stresses. Our own scripts relax the crystal and take its compliance and force constants by finite differences, phonopy interpolates those, and the scripts sum over the modes.", "caveats": ["This first-order formula was chosen here over the full quasi-harmonic one because it matched measured expansions better, and this crystal may have been among those compared."]}, "notes": ["Thermal expansion, quasi-harmonic to first order, in the learned potential PET-OMat, which learned PBE. The potential itself relaxed the crystal, to 16.17 Å³ per atom, and every value here is for that structure, which DFT didn't relax. The phonons are on a dense mesh, with the crystal pulled and pushed a little. It leaves out electrons, spins, defects, melting and other changes of phase, and any anharmonicity beyond the modes' shift with strain."], "values": {"mean_linear_thermal_expansion_at_300_K_by_a_learned_potential_in_10⁻⁶/K": 4.9, "mean_linear_thermal_expansion_from_300_to_1000_K_by_a_learned_potential_in_10⁻⁶/K": 5.1, "mean_Grüneisen_parameter_at_300_K_by_a_learned_potential": 1.76, "thermal_pressure_coefficient_at_300_K_by_a_learned_potential_in_MPa/K": 4.3, "Reuss_bulk_modulus_at_300_K_by_a_learned_potential_in_GPa": "289.3 (and 294.6 at 0 K without vibrations)", "heat_capacity_at_constant_pressure_at_300_K_by_a_learned_potential_in_J/(K·mol_of_atoms)": 24.0, "thermal_expansion_along_a_at_300_K_by_a_learned_potential_in_10⁻⁶/K": 4.9, "thermal_expansion_along_b_at_300_K_by_a_learned_potential_in_10⁻⁶/K": 4.9, "thermal_expansion_along_c_at_300_K_by_a_learned_potential_in_10⁻⁶/K": 4.9}, "structure": {"cell": {"a": 3.169}, "sites": [["W", "2a", 0, 0, 0]], "relaxed_in": "r²SCAN", "starting_structure": "a measured one from the Crystallography Open Database"}, "notes_on_the_results": {"notes": ["At 300 K the mean linear coefficient is 4.9 × 10⁻⁶/K. The mean coefficient is 3.4 at 100 K, 4.6 at 200 K, 5.0 at 400 K, 5.1 at 500 K, 5.1 at 700 K, 5.1 at 1000 K and 5.1 at 1300 K, and averages 5.1 from 300 to 1000 K. The modes and the stiffness are kept as at 0 K, so a real crystal's coefficient usually rises further when hot.", "At 300 K the coefficient is the mean Grüneisen parameter, 1.76, times the heat capacity, 2.44 J/(K cm³), over three times the bulk modulus, 292.6 GPa by Reuss's bound, all at the volume that zero-point motion gives at 0 K. The first two multiply to the thermal pressure coefficient, by which the pressure rises at fixed volume: 4.30 MPa/K.", "The lowest third of the modes, at 118 cm⁻¹ on average, have a Grüneisen parameter of 1.55, and add 1.5 × 10⁻⁶/K to the mean coefficient. For the middle third (157 cm⁻¹) those are 1.66 and 1.5, and for the highest (193 cm⁻¹) 2.09 and 1.9.", "Zero-point motion changes the static crystal's volume by +0.18%, and warming to 300 K by a further +0.31%. That takes the bulk modulus from the static crystal's 294.6 GPa to 289.3. The heat capacity at 300 K is 23.8 J/(K·mol of atoms) at constant volume, and 24.0 at constant pressure."]}, "run_times": {"this_calculation": ["The learned potential PET-OMat, relaxation (1 atom): 11 s on 4 vCPUs (AMD EPYC).", "The learned potential PET-OMat, relaxation, and quasi-harmonic phonons in supercells (1-atom unit cell): 28 s on 4 vCPUs (AMD EPYC).", "Together these used 2.6 vCPU-minutes."]}}